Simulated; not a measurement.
{"formula": "CaAl2Ge2", "space_group": "P-3m1", "property": "Seebeck coefficient against doping and temperature", "of": {"carriers": "electrons"}, "method": {"name": "Boltzmann equation at a constant relaxation time, on r²SCAN's bands with spin–orbit coupling", "program": "The DFT code and BoltzTraP2 26.3.1", "known_error": "In our tests on six undoped semimetals at 300 K, it had the wrong sign in four, and missed the measured coefficients by 9 to 177 μV/K. In later tests with the DFT code on ScAs and WSi₂, whose bands overlap by over 1 eV, it had the right signs, and missed their small coefficients by up to 7 μV/K. Our only test on a doped crystal whose bands overlap by over 0.1 eV in r²SCAN was Cu₃SbSe₄, which is really a semiconductor, and there it missed measured coefficients by up to 340 μV/K."}, "notes": ["BoltzTraP2 interpolated the bands from 459 k-points that symmetry leaves distinct, and misses further points near the edges by about 4 meV.", "Each mass is that of one parabolic band with as many electrons and the same conductivity or Seebeck coefficient. Those are of the electrons alone, and count the undoped crystal's own among them.", "The values without an axis are for grains of all orientations side by side.", "While one sign of carrier conducts, the coefficient depends on how the relaxation time changes with energy, and not on its length. The second set of values has scattering in proportion to the density of states, which in doped crystals missed measurements by more, nearly always falling short, and sometimes had the wrong sign. Among undoped semimetals it had the measured sign in CoSi, NbP, NbAs, TaAs and ScAs, but on r²SCAN's bands not in Fe₂VAl.", "Doping only moves the Fermi level in the static crystal's bands, which is crude at 10²¹ per cm³. Phonon drag and polarons are left out, and whether the crystal can be so doped or so heated isn't calculated."], "caution": "Some of these results are doubtful; see the notes after them.", "values": {"net_doping_per_cm3": [1e+18, 1e+19, 1e+20, 1e+21], "seebeck_coefficient_microvolt_per_K": {"300 K": [-50, -52, -59, -29], "600 K": [-65, -67, -84, -57], "900 K": [-68, -71, -89, -80]}, "seebeck_coefficient_with_scattering_by_density_of_states_microvolt_per_K": {"300 K": [-27, -29, -44, -19], "600 K": [-34, -36, -53, -38], "900 K": [-41, -42, -56, -53]}, "seebeck_coefficient_by_axis_microvolt_per_K": {"a": {"300 K": [-65, -66, -67, -29], "600 K": [-90, -91, -100, -56], "900 K": [-98, -99, -111, -80]}, "c": {"300 K": [33, 30, 5, -39], "600 K": [62, 60, 29, -69], "900 K": [75, 73, 47, -83]}}, "conductivity_over_relaxation_time_1e18_per_ohm_m_s": {"300 K": [17, 17, 22, 100], "600 K": [22, 22, 26, 100], "900 K": [29, 29, 33, 100]}, "conductivity_over_relaxation_time_by_axis_1e18_per_ohm_m_s": {"a": {"300 K": [21, 22, 29, 140], "600 K": [27, 28, 34, 140], "900 K": [36, 36, 42, 140]}, "c": {"300 K": [7.6, 7.5, 7.0, 23], "600 K": [11, 10, 9.5, 24], "900 K": [15, 14, 13, 24]}}, "undoped_seebeck_coefficient_microvolt_per_K": {"300 K": -50, "600 K": -65, "900 K": -68}, "undoped_seebeck_coefficient_with_scattering_by_density_of_states_microvolt_per_K": {"300 K": -26, "600 K": -33, "900 K": -40}, "undoped_seebeck_coefficient_by_axis_microvolt_per_K": {"a": {"300 K": -65, "600 K": -89, "900 K": -98}, "c": {"300 K": 33, "600 K": 63, "900 K": 75}}, "undoped_conductivity_over_relaxation_time_1e18_per_ohm_m_s": {"300 K": 17, "600 K": 22, "900 K": 29}, "undoped_conductivity_over_relaxation_time_by_axis_1e18_per_ohm_m_s": {"a": {"300 K": 21, "600 K": 27, "900 K": 36}, "c": {"300 K": 7.6, "600 K": 11, "900 K": 15}}, "undoped_carriers_of_each_sign_per_cm3": {"300 K": 9.1e+19, "600 K": 1.2e+20, "900 K": 1.7e+20}, "fermi_level_above_the_conduction_band_bottom_eV": {"300 K": [0.07, 0.07, 0.1, 0.35], "600 K": [0.06, 0.06, 0.1, 0.35], "900 K": [0.05, 0.06, 0.09, 0.34]}, "conductivity_mass_in_electron_masses": {"300 K": [0.25, 0.25, 0.25, 0.28], "600 K": [0.25, 0.25, 0.26, 0.28], "900 K": [0.26, 0.26, 0.26, 0.28]}, "seebeck_mass_in_electron_masses": {"300 K": [0.97, 0.97, 0.98, 0.98], "600 K": [0.98, 0.98, 0.98, 0.98], "900 K": [0.98, 0.98, 0.98, 0.97]}, "highest_power_factor_over_relaxation_time_1e10_W_per_m_K2_s": {"300 K": 11, "600 K": 36, "900 K": 66}, "doping_at_that_power_factor_per_cm3": {"300 K": 4e+20, "600 K": 6e+20, "900 K": 8e+20}, "seebeck_coefficient_at_that_power_factor_microvolt_per_K": {"300 K": -50, "600 K": -75, "900 K": -89}, "with_a_coefficient_of_at_least_100_microvolt_per_K": {"highest_power_factor_over_relaxation_time_1e10_W_per_m_K2_s": {"900 K": 61}, "doping_at_that_power_factor_per_cm3": {"900 K": 5e+20}, "seebeck_coefficient_at_that_power_factor_microvolt_per_K": {"900 K": -101}}, "overlap_of_these_bands_eV": 0.25}, "structure": {"cell": {"a": 4.17, "c": 7.148}, "sites": [["Ca", "1a", 0, 0, 0], ["Al", "2d", "1/3", "2/3", 0.3722], ["Ge", "2d", "1/3", "2/3", 0.7386]], "relaxed_in": "r²SCAN", "starting_structure": "a measured one from the Crystallography Open Database"}, "ground_state": {"method": "r²SCAN", "program": "dft", "energy_above_hull_meV_per_atom": 0, "magnetic_order": "none"}, "notes_on_the_results": {"notes": ["The undoped crystal's own electrons and holes change the coefficient by 10 μV/K or more up to 10²⁰ per cm³ at 300 K, up to 10²⁰ at 600 K and up to 10²⁰ at 900 K, and the second set's often at heavier doping and lower temperature too. Those values hang on the overlap, and on giving electrons and holes the same relaxation time. r²SCAN can close a real gap. HSE06 gives these bands no gap.", "The bands have an overlap of 0.25 eV, against an overlap of 0.18 eV without spin–orbit coupling. A narrow gap or an overlap can change much with the method, and these results with it.", "Within 0.3 eV of their bottom, the conduction bands have minima at M (3 valleys). Valleys with a barrier of under 15 meV between them count as one.", "If the real crystal has a gap, even HSE06 may leave it too narrow or closed, since the structure was relaxed without one, which can move the bonds that set it.", "The undoped values hang on the overlap, and the coefficient above all on the assumption that electrons and holes have the same relaxation time.", "The highest power factor is sought among the dopings of 10¹⁷ to 10²¹ per cm³ that give the coefficient the carriers' own sign, and leave the Fermi level within 0.5 eV of the overlap. At 300, 600 and 900 K its coefficient is under 100 μV/K in size, so the carriers' own conduction of heat would leave a poor thermoelectric.", "The remaining notes are on the crystal's structure and ground state.", "The ground state's bands, in r²SCAN, touch or overlap only slightly, and that functional can close a real gap."]}, "run_times": {"this_property": ["r²SCAN+SOC single point with band energies, 4 runs (5 atoms, 576 k-points): from 9 s (bands at 45 k-points) to 20 s (bands at 251 k-points) on 16 vCPUs (AMD EPYC), summing to 57 s.", "BoltzTraP2, band interpolation and Boltzmann transport (5 atoms, 6 bands, 459 irreducible k-points): 52 s on 4 vCPUs (AMD EPYC).", "BoltzTraP2, band interpolation and search for valleys (5 atoms, 6 bands, 459 irreducible k-points): 44 s on 4 vCPUs (AMD EPYC).", "Together these used 22 vCPU-minutes."]}}